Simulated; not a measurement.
{"formula": "Ce2Pa2Se7", "space_group": "Imm2", "property": "a calculation that gave no result", "of": {"calculation": "relaxation and ground state"}, "method": {"name": "r²SCAN+rVV10", "program": "dft"}, "structure": {"cell": {"a": 4.07, "b": 14.953, "c": 9.093}, "sites": [["Ce", "2a", 0, 0, 0], ["Ce", "2b", 0, 0.5, 0.0484], ["Pa", "4d", 0, 0.2418, 0.2342], ["Se", "2a", 0, 0, 0.3152], ["Se", "4d", 0, 0.1139, 0.7204], ["Se", "4d", 0, 0.3164, 0.9338], ["Se", "4d", 0, 0.3554, 0.5503]], "relaxed_in": null, "starting_structure": "a calculated one from the Alexandria database"}, "notes_on_the_results": {"notes": ["The electrons settled in another state when the bands were calculated."]}, "run_times": {"relaxation_and_ground_state": ["The learned potential PET-MAD, first guess at the structure, which DFT may not use (11 atoms): 10 s on 4 vCPUs (Intel Xeon).", "r²SCAN+rVV10 single point (11 atoms, 40 k-points, spin-polarised): 9.5 min on 4 vCPUs (Intel Xeon).", "r²SCAN+rVV10 single point, 15 runs (spin-polarised): from 5.3 min (11 atoms, 192 k-points, light settings) to 28 min (22 atoms, 96 k-points, light settings) on 16 vCPUs (Intel Xeon), summing to 2.4 h.", "r²SCAN+rVV10 single point, 2 runs (22 atoms, 216 k-points, spin-polarised): 63 to 64 min each on 32 vCPUs (Intel Xeon).", "r²SCAN+rVV10 relaxation, 3 runs (11 atoms, 135 k-points, spin-polarised): from 8.5 min (5 steps) to 29 min (4 steps) on 16 vCPUs (Intel Xeon), summing to 47 min.", "r²SCAN+rVV10 relaxation, 3 runs (22 atoms, spin-polarised): from 37 min (36 k-points, 6 steps) to 64 min (80 k-points, 5 steps) on 32 vCPUs, summing to 2.7 h.", "r²SCAN+rVV10 single point (11 atoms, 192 k-points, light settings): 54 s on 4 vCPUs (Intel Xeon).", "r²SCAN+rVV10 relaxation, with its SCF unconverged, 4 runs (spin-polarised): from 10 min (11 atoms, 135 k-points) to 44 min (22 atoms, 216 k-points) on 16 vCPUs (Intel Xeon), summing to 85 min.", "r²SCAN+rVV10 single point, with its SCF unconverged, 2 runs (22 atoms, 216 k-points, spin-polarised): 43 to 70 min each on 16 vCPUs (Intel Xeon).", "r²SCAN+rVV10 single point with band energies, with its SCF unconverged, 3 runs (22 atoms, 216 k-points, bands at 146 k-points, spin-polarised): 39 to 50 min each on 16 vCPUs (Intel Xeon), summing to 2.2 h.", "r²SCAN+rVV10 single point with band energies, 3 runs (22 atoms, 216 k-points, bands at 146 k-points, spin-polarised): 28 to 77 min each on 32 vCPUs (Intel Xeon), summing to 2.7 h.", "r²SCAN+rVV10 single point with band energies (22 atoms, 216 k-points, bands at 146 k-points, spin-polarised): 2.1 h on 16 vCPUs (Intel Xeon).", "Together these used 417 vCPU-hours."]}}